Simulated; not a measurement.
{"formula": "KNa3Pa4O12", "space_group": "Im-3", "property": "effective masses", "method": {"name": "r²SCAN without spin–orbit coupling or phonons, as the bare bands' conductivity masses, averaged over each edge's carriers at 300 K", "program": "The DFT code and BoltzTraP2 26.3.1"}, "notes": ["The distance to the next band is the least at one k-point, among the states within 0.1 eV of the edge.", "A density-of-states mass gives the effective density of states at 300 K, and can lie under the conductivity mass where a band isn't parabolic.", "In reality an actinide's 5f bands are much changed by spin–orbit coupling and by correlation, which are left out, so the figures for any edge that is made of them are only a rough guide.", "The remaining notes are on the crystal's structure and ground state.", "Few compounds of Pa have been made, so a missing competing phase is likelier than usual.", "Where empty 5f levels set the gap, that in r²SCAN can be far narrower than a hybrid functional's, and we haven't tested it against measurement.", "With spin–orbit coupling a gap in r²SCAN is usually too narrow, so it needn't be nearer the real one than the gap without."], "caution": "Some of these results are doubtful; see the notes after them.", "structure": {"cell": {"a": 8.427}, "sites": [["K", "2a", 0, 0, 0], ["Na", "6b", 0, 0.5, 0.5], ["Pa", "8c", 0.25, 0.25, 0.25], ["O", "24g", 0, 0.1984, 0.2934]], "relaxed_in": "r²SCAN", "starting_structure": "a calculated one from the Alexandria database"}, "values": {"electron_mass_mₑ": 4.9, "electron_density_of_states_mass_mₑ": 4.2, "effective_density_of_conduction_states_at_300_K_per_cm3": 2.2e+20, "conduction_bottom_at": "H", "distance_to_the_next_conduction_band_eV": 0.15, "hole_mass_mₑ": 1.5, "hole_density_of_states_mass_mₑ": 3.5, "effective_density_of_valence_states_at_300_K_per_cm3": 1.6e+20, "valence_top_at": "Γ", "distance_to_the_next_valence_band_eV": 0.0}, "ground_state": {"method": "r²SCAN", "program": "dft", "energy_above_hull_meV_per_atom": 7, "magnetic_order": "none"}, "notes_on_the_results": {"notes": ["Three bands meet at the valence top, to within 5 meV."], "on_the_method": {"known_error": "We have no test on bands as narrow as its electrons', whose masses depend strongly on the functional, and whose real carriers often hop as small polarons."}}, "run_times": {"this_property": ["r²SCAN single point with band energies (20 atoms, 32 k-points, bands at 18 k-points): 14 s on 4 vCPUs (AMD EPYC).", "r²SCAN single point with band energies, 5 runs (20 atoms, 32 k-points): from 7 s (bands at 38 k-points) to 21 s (bands at 320 k-points) on 16 vCPUs (AMD EPYC), summing to 75 s.", "BoltzTraP2, band interpolation and Boltzmann transport (20 atoms, 13 bands, 317 irreducible k-points): 13 s on 4 vCPUs (Intel Xeon).", "Together these used 22 vCPU-minutes."]}}